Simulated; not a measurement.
{"title": "On MgCl₂(10-14), one Mg atom takes 2 CO", "sort": "ligand addition", "process": "A model of a step in thermal atomic layer etching. Materials and reagents are varied systematically, so this pair needn't be a known or workable etch.", "surface": "MgCl₂(10-14). The reacting atom is one of the top Mg atoms, chosen for its low coordination. It starts with 5 Cl as neighbours, of which no Cl is terminal.", "notation": "Each energy is that of its equation's right side less the left, so it's negative where energy is released. What isn't in square brackets is a gas.", "series": [{"series": "On chlorides, heavier halides and chlorinated surfaces, a metal atom takes 2 CO", "what_changes": "the surface", "here": "MgCl₂(10-14)"}, {"series": "On the (10-14) face of a dichloride of the CdCl₂ type, a metal atom takes 2 CO", "what_changes": "the compound", "here": "MgCl₂"}, {"series": "On MgCl₂(10-14), one Mg atom takes 2 of a neutral base", "what_changes": "the ligand", "here": "CO"}, {"series": "On MgCl₂(10-14), one Mg atom takes one CO after another", "what_changes": "their number", "here": 2}], "method": {"slab": "The slab was cut from the crystal, at r²SCAN+rVV10's lattice, as a stoichiometric and nonpolar one whose ending the learned potential PET-MAD chose. Both its sides were relaxed in r²SCAN+rVV10 before its lowest atoms were held. For this record DFT relaxed all but the 18 held atoms of the slab's 72 (Mg₂₄Cl₄₈), in a periodic cell of 13.03 by 13.03 Å at 113° (1.56 nm²) that is 27.5 Å high.", "dft": "Plane-wave PAW DFT in our DFT code, with a cutoff of 570 eV (around which the plane waves fade out), the Γ point alone, Gaussian smearing of 0.02 eV and a dipole correction. Each gas is one molecule in a box, at the same cutoff. Structures were converged on r²SCAN+rVV10's own forces, to 0.03 eV/Å unless a doubt says otherwise, by our optimiser, in which a learned potential only chooses the next point. Each energy is then a single point with a search for lower electronic states, magnetic ones included. The values in HSE06-D3(BJ), rev-vdW-DF2, RPBE and ωB97M-V are such single points on r²SCAN+rVV10's structures, and not those methods' own minima or saddles. RPBE has no dispersion term, so can put a state that dispersion binds, as it does a large adsorbed molecule, far too high.", "search": "Each changed surface was searched with the potential PET-MAD-S 1.6, learned from r²SCAN without spin, with D3(BJ) added, in 144 to 480 relaxations from random starts, short hot dynamics, ligands placed anew and hops of anions. Only forms in which every ligand is whole and bonded to the reacting atom, and no other metal atom has moved by over 1.6 Å, were counted. Those counts include a deeper search, from new starts and with more moves of anions, for the surface with 2 CO on its Mg atom and the surface without its Mg atom and 2 Cl. The vacancy was also searched without the limit on moves, which gained 0.1 eV at most. Molecules' shapes and spins were searched with the learned potential OrbMol-v2. DFT relaxed the lowest one or few of each, and its own lowest is given. A lower form may exist.", "crystal": "The bulk crystal is MgCl₂ in the space group R-3m, relaxed in r²SCAN+rVV10, with a 7×7×7 mesh of k-points."}, "known_errors": ["This sort of step hasn't been checked against measurements on surfaces.", "A search with twice the effort and another seed led DFT to a form of one of the changed surfaces over 0.1 eV lower in 11 of 46 repeated cases (by up to 1.33 eV). Those repeats were made without any deeper search. On halides, slabs with 1.5 to 2.1 times the atoms changed 12 cases' energies by 0.076 eV on average (2.1% of their mean size), and by at most 0.22. VASP, on the same structures and where it found the same total moments, changed 26 cases' energies by 0.035 eV on average (1.3% of their mean size), and by at most 0.18. A finer k-mesh changed 24 cases' energies by 0.007 eV on average (0.2% of their mean size), and by at most 0.08.", "With two or more ligands on the atom, one search alone can miss a far lower form. ", "Molecules and crystals passed our check of the changes between like cases, against measured or tabulated enthalpies, which include the vibrations that these energies lack. r²SCAN+rVV10's mean errors, with their shares of the enthalpies' mean size, were 0.17 eV (5%) for 19 sublimations of halides, 0.10 eV (9%) for 13 gaseous dimers and adducts, 0.31 eV (33%) for 9 gas reactions that each exchange two to four F for Cl (half of it from InF₃ alone) and 0.33 eV (35%) for 4 reactions that form gaseous acetylacetonates. In the first two groups its values mostly lie above the enthalpies. On r²SCAN+rVV10's structures the four shares were 4, 8, 50 and 52% in HSE06-D3(BJ); 11, 10, 39 and 46% in rev-vdW-DF2; 43, 42, 41 and 53% in RPBE; 4, 5, 35 and 24% in ωB97M-V.", "Energies are electronic ones, extrapolated to no smearing, with no zero-point, thermal or entropy terms and no spin–orbit coupling. They hold for this slab and coverage, and the slab's size wasn't varied for this case.", "These are differences between minima. No barrier was calculated, nor any decomposition of the ligands, and each gas is the one written molecule, though some would condense or form larger ones."], "values": [{"quantity": "energy to take up the last ligand", "definition": "[the surface with 1 CO on its Mg atom] + CO → [the surface with 2 CO on its Mg atom]", "eV": {"r²SCAN+rVV10": 0.33, "HSE06-D3(BJ)": 0.41, "rev-vdW-DF2": 0.36, "RPBE": 0.7, "ωB97M-V": 0.47}, "agreement": "The 4 methods with dispersion agree on the sign, and span 0.14 eV, or 42% of r²SCAN+rVV10's value. RPBE, without dispersion, has the same sign as r²SCAN+rVV10."}, {"quantity": "energy for the atom to leave with its ligands", "definition": "[the surface with 2 CO on its Mg atom] → [the surface without its Mg atom and 2 Cl] + MgCl₂(CO)₂", "eV": {"r²SCAN+rVV10": 2.56, "HSE06-D3(BJ)": 2.61, "rev-vdW-DF2": 2.27, "RPBE": 0.83, "ωB97M-V": 2.55}, "agreement": "The 4 methods with dispersion agree on the sign, and span 0.34 eV, or 13% of r²SCAN+rVV10's value. RPBE, without dispersion, has the same sign as r²SCAN+rVV10."}, {"quantity": "energy for the atom to leave as its plain halide", "definition": "[the starting surface] → [the surface without its Mg atom and 2 Cl] + MgCl₂", "eV": {"r²SCAN+rVV10": 3.39, "HSE06-D3(BJ)": 3.48, "rev-vdW-DF2": 3.07, "RPBE": 1.98, "ωB97M-V": 3.39}, "agreement": "The 4 methods with dispersion agree on the sign, and span 0.41 eV, or 12% of r²SCAN+rVV10's value. RPBE, without dispersion, has the same sign as r²SCAN+rVV10."}, {"quantity": "energy of the whole removal from this site", "definition": "[the starting surface] + 2 CO → [the surface without its Mg atom and 2 Cl] + MgCl₂(CO)₂", "eV": {"r²SCAN+rVV10": 2.44, "HSE06-D3(BJ)": 2.61, "rev-vdW-DF2": 2.25, "RPBE": 1.4, "ωB97M-V": 2.62}, "agreement": "The 4 methods with dispersion agree on the sign, and span 0.37 eV, or 15% of r²SCAN+rVV10's value. RPBE, without dispersion, has the same sign as r²SCAN+rVV10."}, {"quantity": "energy of the whole removal from the bulk crystal", "definition": "[one Mg atom's share of the bulk crystal] + 2 CO → MgCl₂(CO)₂", "eV": {"r²SCAN+rVV10": 1.77, "HSE06-D3(BJ)": 1.91, "rev-vdW-DF2": 1.6, "RPBE": 0.94, "ωB97M-V": 1.93}, "agreement": "The 4 methods with dispersion agree on the sign, and span 0.33 eV, or 19% of r²SCAN+rVV10's value. RPBE, without dispersion, has the same sign as r²SCAN+rVV10."}], "notes": ["In the search for the surface with 2 CO on its Mg atom, the learned potential met a form 0.72 eV below its own lowest, in which a ligand was no longer bonded to the reacting atom, and which DFT didn't calculate. That form was passed over, so the state may be metastable.", "With 2 CO, 1 of the surface's own Cl has gone to a new site, and that state's energy includes this, on which the methods can differ much.", "In r²SCAN+rVV10 the last CO's uptake costs energy. Only forms that hold it on this Mg atom were counted, so that state may be a forced one, whose energy includes the cost of opening the site, or a lower form was missed. The bonds that tie the atom to the surface fall from 5 to 4."], "states": {"about": "All of these are r²SCAN+rVV10's, unless a key names another method. An atom's number is its place in the cell, and a bonded neighbour is any atom within about 1.3 times the sum of the covalent radii. A slab's gap and edges are those of the whole thin slab at its k-points, surface states and underside included, so they aren't the material's own. Where a molecule has no bound empty level, its LUMO is a state of its box. The dipole is the whole cell's, and is positive where its positive end is on top. Numbers differ from state to state. Positions are those of the reacting atom, its ligands and their bonded neighbours, or of the atoms around a vacancy, with the vacuum along +z.", "each": [{"state": "the starting surface", "formula": "Mg₂₄Cl₄₈", "bonded_neighbours_Å": {"Mg24": "Cl66 2.39, Cl61 2.39, Cl48 2.44, Cl58 2.56, Cl59 2.56"}, "bonds_that_tie_it_to_the_surface_Å": {"Mg24": [2.39, 2.39, 2.44, 2.56, 2.56]}, "bader_charges_e": {"Mg24": 1.74}, "gap_eV": {"r²SCAN+rVV10": 6.11, "HSE06-D3(BJ)": 6.69}, "band_edges_from_the_vacuum_eV": {"r²SCAN+rVV10": {"highest_filled": -7.84, "lowest_empty": -1.73}, "HSE06-D3(BJ)": {"highest_filled": -8.43, "lowest_empty": -1.74}}, "dipole_e_Å": 0.01, "positions_Å": "Mg24 9.83 1.74 13.87; Cl48 9.98 1.96 11.45; Cl58 9.31 4.24 13.98; Cl59 12.34 2.24 13.98; Cl61 10.53 -0.49 14.39; Cl66 7.51 1.51 14.39"}, {"state": "the surface with 1 CO on its Mg atom", "formula": "Mg₂₄COCl₄₈", "bonded_neighbours_Å": {"Mg24": "C73 2.36, Cl66 2.41, Cl61 2.41, Cl48 2.49, Cl58 2.59, Cl59 2.60"}, "bonds_that_tie_it_to_the_surface_Å": {"Mg24": [2.41, 2.41, 2.49, 2.59, 2.6]}, "ligands'_bonds_to_metal_atoms_Å": ["CO: C73–Mg24 2.36"], "rise_from_its_starting_place_Å": 0.15, "bader_charges_e": {"Mg24": 1.74, "C73": 1.14, "sum over the ligands": -0.02}, "gap_eV": {"r²SCAN+rVV10": 4.93, "HSE06-D3(BJ)": 6.09}, "dipole_e_Å": 0.2}, {"state": "the surface with 2 CO on its Mg atom", "formula": "Mg₂₄C₂O₂Cl₄₈", "other_starts_relaxed_by_dft_lie_higher_by_eV": [0.12, 0.12], "bonded_neighbours_Å": {"Mg24": "C73 2.30, C75 2.32, Cl61 2.43, Cl59 2.48, Cl58 2.49, Cl48 2.54"}, "bonds_that_tie_it_to_the_surface_Å": {"Mg24": [2.43, 2.48, 2.49, 2.54]}, "ligands'_bonds_to_metal_atoms_Å": ["CO: C73–Mg24 2.30", "CO: C75–Mg24 2.32"], "rise_from_its_starting_place_Å": 0.32, "bader_charges_e": {"Mg24": 1.74, "C73": 1.09, "C75": 1.12, "sum over the ligands": -0.12}, "gap_eV": {"r²SCAN+rVV10": 4.08, "HSE06-D3(BJ)": 5.19}, "band_edges_from_the_vacuum_eV": {"r²SCAN+rVV10": {"highest_filled": -7.28, "lowest_empty": -3.2}, "HSE06-D3(BJ)": {"highest_filled": -7.87, "lowest_empty": -2.68}}, "dipole_e_Å": -0.18, "positions_Å": "Mg24 10.13 1.99 14.19; Cl48 10.04 1.98 11.65; Cl58 9.45 4.38 14.00; Cl59 12.59 2.32 14.00; Cl61 10.66 -0.37 14.52; C73 7.96 1.24 14.09; O74 6.94 0.79 13.91; C75 10.28 2.33 16.48; O76 10.50 2.47 17.57"}, {"state": "CO", "formula": "CO", "bader_charges_e": {"C1": 1.21}}, {"state": "the surface without its Mg atom and 2 Cl", "formula": "Mg₂₃Cl₄₆", "bonded_neighbours_Å": {"Cl46": "Mg20 2.39, Mg17 2.39", "Cl63": "Mg23 2.30, Mg17 2.50", "Cl57": "Mg15 2.29, Mg20 2.50", "Mg17": "Cl46 2.39, Cl63 2.50, Cl49 2.51, Cl56 2.58, Cl44 2.59, Cl32 2.61", "Mg23": "Cl63 2.30, Cl62 2.34, Cl56 2.39, Cl54 2.40", "Mg15": "Cl57 2.29, Cl59 2.34, Cl47 2.39, Cl58 2.40", "Cl56": "Mg23 2.39, Mg14 2.50, Mg17 2.58", "Mg14": "Cl44 2.46, Cl31 2.47, Cl40 2.47, Cl56 2.50, Cl41 2.53, Cl54 2.54"}, "gap_eV": {"r²SCAN+rVV10": 5.61, "HSE06-D3(BJ)": 6.21}, "dipole_e_Å": 0.23, "positions_Å": "Mg14 6.40 6.47 11.41; Mg15 13.34 -0.01 13.90; Mg17 9.42 4.27 11.63; Mg23 6.79 4.21 13.86; Cl46 9.98 1.95 11.47; Cl56 6.86 4.01 11.48; Cl57 12.39 2.07 14.11; Cl63 9.07 4.16 14.10"}, {"state": "MgCl₂(CO)₂", "formula": "MgC₂O₂Cl₂", "bonded_neighbours_Å": {"Mg1": "Cl3 2.21, Cl2 2.21, C6 2.35, C4 2.35"}, "bader_charges_e": {"Mg1": 1.72, "Cl2": -0.84, "Cl3": -0.84, "C4": 1.13, "C6": 1.13}, "homo_lumo_gap_eV": {"r²SCAN+rVV10": 3.6, "HSE06-D3(BJ)": 4.71}, "positions_Å": "Mg1 7.73 7.33 7.98; Cl2 6.45 7.57 6.19; Cl3 8.64 6.12 9.59; C4 6.82 9.07 9.27; O5 6.29 9.83 9.90; C6 9.67 8.39 7.19; O7 10.62 8.79 6.75"}, {"state": "MgCl₂", "formula": "MgCl₂", "bonded_neighbours_Å": {"Mg1": "Cl3 2.17, Cl2 2.17"}, "bader_charges_e": {"Mg1": 1.7, "Cl3": -0.85}}]}, "run_times": ["r²SCAN+rVV10 relaxation in our DFT code, with the learned potential PET-MAD choosing the steps, 7 runs (69 to 76 atoms): 32 to 129 s each on 16 vCPUs (AMD EPYC, Intel Xeon).", "r²SCAN+rVV10 single point in our DFT code, with a search for lower electronic states, 7 runs (69 to 76 atoms): 41 to 90 s each on 16 vCPUs (AMD EPYC, Intel Xeon).", "search for low forms with the learned potential PET-MAD and D3(BJ), 7 runs (69 to 76 atoms): 593 to 1,769 s each on 16 vCPUs (AMD EPYC, Intel Xeon).", "search for low forms with the learned potential PET-MAD and D3(BJ) (72 atoms): 711 s on 32 vCPUs (AMD EPYC).", "rev-vdW-DF2 single point in our DFT code, with a search for lower electronic states, 5 runs (69 to 76 atoms): 30 to 143 s each on 16 vCPUs (AMD EPYC, Intel Xeon).", "RPBE single point in our DFT code, with a search for lower electronic states, 5 runs (69 to 76 atoms): 20 to 40 s each on 16 vCPUs (AMD EPYC, Intel Xeon).", "HSE06-D3(BJ) single point in our DFT code, with a search for lower electronic states, 3 runs (69 to 72 atoms): 12 to 16 s each on one H200.", "ωB97M-V single point in our DFT code, with a search for lower electronic states, 3 runs (69 to 72 atoms): 26 to 29 s each on one H200.", "HSE06-D3(BJ) single point in our DFT code, with a search for lower electronic states, 2 runs (74 to 76 atoms): 427 to 449 s each on 16 vCPUs (AMD EPYC 9755).", "ωB97M-V single point in our DFT code, with a search for lower electronic states, 2 runs (74 to 76 atoms): 1,413 to 1,563 s each on 16 vCPUs (AMD EPYC 9755, Intel Xeon).", "search for a molecule's low forms with the learned potential OrbMol-v2, 3 runs (3 to 7 atoms): 7 to 22 s each on 8 vCPUs (AMD EPYC).", "r²SCAN+rVV10 relaxation of a molecule in our DFT code, with the learned potential OrbMol-v2 choosing the steps, 3 runs (2 to 7 atoms): 11 to 23 s each on 16 vCPUs (AMD EPYC).", "r²SCAN+rVV10 single point of a molecule in our DFT code, with a search for lower electronic states, 3 runs (2 to 7 atoms): 36 to 90 s each on 8 vCPUs (AMD EPYC, AMD EPYC 9755).", "rev-vdW-DF2 single point of a molecule in our DFT code, with a search for lower electronic states, 3 runs (2 to 7 atoms): 18 to 58 s each on 8 vCPUs (AMD EPYC, Intel Xeon).", "RPBE single point of a molecule in our DFT code, with a search for lower electronic states, 3 runs (2 to 7 atoms): 11 to 31 s each on 8 vCPUs (AMD EPYC, AMD EPYC 9755).", "HSE06-D3(BJ) single point of a molecule in our DFT code, with a search for lower electronic states, 2 runs (2 to 3 atoms): 18 to 25 s each on 8 vCPUs (AMD EPYC).", "ωB97M-V single point of a molecule in our DFT code, with a search for lower electronic states, 2 runs (2 to 3 atoms): 52 to 92 s each on 8 vCPUs (AMD EPYC).", "HSE06-D3(BJ) single point of a molecule in our DFT code, with a search for lower electronic states (7 atoms): 32 s on 16 vCPUs (Intel Xeon).", "ωB97M-V single point of a molecule in our DFT code, with a search for lower electronic states (7 atoms): 157 s on 16 vCPUs (AMD EPYC 9755).", "r²SCAN+rVV10 single point of the bulk crystal in our DFT code, with a search for lower electronic states (3 atoms): 4 s on 16 vCPUs (AMD EPYC).", "rev-vdW-DF2 single point of the bulk crystal in our DFT code, with a search for lower electronic states (3 atoms): 4 s on 16 vCPUs (AMD EPYC).", "RPBE single point of the bulk crystal in our DFT code, with a search for lower electronic states (3 atoms): 4 s on 16 vCPUs (AMD EPYC).", "HSE06-D3(BJ) single point of the bulk crystal in our DFT code, with a search for lower electronic states (3 atoms): 69 s on 16 vCPUs (AMD EPYC).", "ωB97M-V single point of the bulk crystal in our DFT code, with a search for lower electronic states (3 atoms): 16 s on one H200."]}